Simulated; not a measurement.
{"formula": "PbSO4", "space_group": "Pnma", "property": "relaxed structure and ground state", "method": {"name": "MS2", "program": "VASP 6.6.1", "in_general": "The crystal is relaxed with density functional theory in VASP, a plane-wave PAW code, using MS2, a meta-GGA functional, with spin. DFT starts from a learned potential's guess (PET-MAD or PET-OMat) where that lies near the starting structure, and from the starting structure too where the guess goes far. A few collinear magnetic orders are tried wherever a moment survives, and the relaxation keeps the starting symmetry unless such an order lowers it. All this is at 0 K, for perfectly ordered crystals, without zero-point energy, spin–orbit coupling, a Hubbard U or long-range dispersion forces. VASP gives the energies, forces and stresses, and our own optimiser moves the atoms and the cell, with the stress corrected for the finite cutoff. In our tests, runs on one structure settled in states up to 0.17 eV per atom apart, and volumes were up to 8% too small.", "caveats": ["Spin–orbit coupling, which is left out, may narrow this gap. In our tests on 186 insulators with lead, pooled over methods from PBE and r²SCAN to hybrids and G₀W₀, it took 0.3 eV off the gap in the median, and up to 1.4."]}, "values": {"volume_Å3_per_atom": 13.22, "density_g_per_cm3": 6.35, "formation_energy_eV_per_atom": -1.44, "band_gap_eV": 4.34, "least_direct_gap_eV": 4.58, "magnetic_order": "none"}, "structure": {"cell": {"a": 8.442, "b": 5.389, "c": 6.973}, "sites": [["Pb", "4c", 0.1914, 0.25, 0.1701], ["S", "4c", 0.0652, 0.25, 0.6827], ["O", "4c", 0.1964, 0.25, 0.5414], ["O", "4c", 0.4086, 0.25, 0.9072], ["O", "8d", 0.0818, 0.0253, 0.8069]], "relaxed_in": "MS2", "starting_structure": "a measured one from the Crystallography Open Database", "before_relaxation": {"space_group": "Pnma", "cell": {"a": 8.48, "b": 5.398, "c": 6.958}, "sites": [["Pb", "4c", 0.1878, 0.25, 0.1672], ["S", "4c", 0.0638, 0.25, 0.6837], ["O", "4c", 0.1928, 0.25, 0.5474], ["O", "4c", 0.4079, 0.25, 0.9047], ["O", "8d", 0.0809, 0.0253, 0.809]]}}, "measured": ["Measured at an unlisted temperature: a = 8.480 Å, b = 5.398 Å and c = 6.958 Å (Antao, American Mineralogist, 2012; COD 9015524). The relaxed volume is 0.4% smaller. In the measured cell, the relaxed fractional coordinates put every atom within 0.06 Å of its measured place."], "notes_on_the_results": {"notes": ["Relaxed PbSO₄: space group Pnma, 24 atoms in the primitive cell, 13.22 Å³ per atom, 6.35 g/cm³", "Neighbours: Pb has 10 O at 2.59 to 2.99 Å [2 more O at 3.27 Å]. S has 4 O (1 at 1.46, 1 at 1.48 and 2 at 1.50 Å). O1 has 1 S at 1.48 Å and 3 Pb (1 at 2.59 and 2 at 2.99 Å). O2 has 1 S at 1.46 Å and 1 Pb at 2.59 Å (S–O–Pb 160°). O3 has 1 S at 1.50 Å and 3 Pb (1 at 2.60, 1 at 2.75 and 1 at 2.96 Å).", "Formation energy: −1.440 eV per atom, from fcc Pb (space group Fm-3m), orthorhombic S₈ (space group Fddd) and O₂ molecules.", "Magnetism: no moments survive from a start with parallel spins.", "Band gap (MS2): 4.34 eV, indirect, from a point near k = (0, 0.22, 0) to the zone-boundary point k = (0, 0.5, 0.5). The least direct gap is 4.58 eV, at the zone-boundary point k = (0, 0.5, 0.5). Spin–orbit coupling, which is left out, may narrow this gap. In our tests on 186 insulators with lead, pooled over methods from PBE and r²SCAN to hybrids and G₀W₀, it took 0.3 eV off the gap in the median, and up to 1.4. Here k is in the reciprocal axes of the conventional cell."]}, "run_times": {"this_calculation": ["VASP, MS2 single point (24 atoms, 16 k-points, spin-polarised, light settings): 6.3 min on 4 vCPUs (AMD EPYC).", "The learned potential PET-OMat, finite-difference Hessian to precondition DFT's relaxation, 2 runs (24 atoms): 10 to 11 s each on 4 vCPUs.", "VASP, MS2 relaxation, 2 runs (24 atoms): 9.0 min (16 k-points, 5 steps) and 11 min (72 k-points, 3 steps) on 16 vCPUs (AMD EPYC).", "VASP, MS2 single point with band energies (24 atoms, 36 k-points, bands at 80 k-points): 8.8 min on 16 vCPUs (AMD EPYC).", "Together these used 8.1 vCPU-hours."]}}